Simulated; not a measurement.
{"formula": "TiMnPd6", "space_group": "P4/mmm", "property": "surface energy and work function", "of": {"face": "(0 0 1)", "terminations": ["2 Pd, with TiPd at 1.92 Å beneath it as cut", "MnPd, with 2 Pd at 1.99 Å beneath it as cut"]}, "method": {"name": "r²SCAN on a slab", "program": "dft", "known_error": "In our r²SCAN tests on four faces of Fe and Ni, work functions were 0.25 to 1.0 eV too low, and Fe's mean surface energy matched measurement; other magnets' are untested."}, "notes": ["The slab was started in the crystal's magnetic order, and no other was tried at the face.", "The surface stress is rough: in our test on one face of a metal, it went from 0.8 to 1.9 N/m with the mesh and the thickness.", "The moments are sizes, for each element's outermost atoms, however deep those lie. Each is within a sphere whose radius is about 0.4 of its atom's shortest bond, so a change in that bond at the face changes the value by that alone.", "The cut breaks 26.4 Mn–Pd (2.79 Å) and 26.4 Pd–Pd (2.79 Å) bonds per nm², for the two new faces together.", "The slab's two sides differ, so its energy and stress are their means, and any pair of numbers is in the order of the terminations.", "The slab is bare and stoichiometric. A learned potential (PET-OMat) chose its cut and starting positions, from which r²SCAN relaxed it, with its middle held. A reconstruction may have been missed, and no other thickness was tried.", "The remaining notes are on the crystal's structure and ground state.", "r²SCAN can give a metal moments that are too large, or that the real one lacks, and can choose the wrong order."], "caution": "The crystal's structure or ground state is in some doubt; see the notes after the results.", "structure": {"cell": {"a": 3.895, "c": 7.819}, "sites": [["Ti", "1a", 0, 0, 0], ["Mn", "1b", 0, 0, 0.5], ["Pd", "1c", 0.5, 0.5, 0], ["Pd", "1d", 0.5, 0.5, 0.5], ["Pd", "4i", 0, 0.5, 0.2451]], "relaxed_in": "r²SCAN", "starting_structure": "a calculated one from the Alexandria database", "slab": {"atoms": 16, "thickness_A": 15.6, "surface_cell": {"a": 3.9, "b": 3.9, "gamma": 90.0}}}, "values": {"mean_surface_energy_J_per_m2": 1.61, "work_function_eV": [4.64, 4.65], "mean_tensile_surface_stress_averaged_over_directions_N_per_m": 1.5, "outer_atoms_move_out_from_slab_middle_A": [{"Pd": -0.05}, {"Mn": -0.05, "Pd": -0.01}], "moment_within_spheres_of_topmost_atoms_μB": [{"Mn": 4.23}, {"Mn": 4.38}], "their_moment_within_spheres_in_the_crystal_μB": [{"Mn": 4.22}, {"Mn": 4.22}]}, "ground_state": {"method": "r²SCAN", "program": "dft", "energy_above_hull_meV_per_atom": 0, "magnetic_order": "antiferromagnetic", "kind_of_order_is_decided_in_this_method": false}, "notes_on_the_results": {"notes": ["The remaining notes are on the crystal's structure and ground state.", "The magnetic order is undecided, since the lowest states are too close to rank with confidence."]}, "run_times": {"this_property": ["The learned potential PET-OMat, first guess at the structure, which DFT may not use (16 atoms): 7 s on 4 vCPUs (AMD EPYC).", "The learned potential PET-OMat, screening and relaxations of candidate slabs, 3 runs (at most 96 atoms): from 31 s (1 face) to 1.7 min (11 faces) on 16 vCPUs (AMD EPYC), summing to 2.8 min.", "r²SCAN relaxation in a fixed cell, 3 runs (spin-polarised, cell with vacuum): from 71 s (16 atoms, 100 k-points, 4 steps) to 10 min (80 atoms, 14 k-points, 4 steps) on 16 vCPUs (Intel Xeon), summing to 15 min.", "r²SCAN single point, 6 runs (spin-polarised): from 46 s (16 atoms, 980 k-points) to 8.6 min (80 atoms, 30 k-points, cell with vacuum) on 16 vCPUs, summing to 23 min.", "Together these used 11 vCPU-hours.", "These runs were for 3 cuts of its faces together."]}}